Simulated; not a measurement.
{"material": "Fm-3m Cu(111) on P6₃/mmc Cr₂AlC(0001)", "family": "joints between two conductors", "design": {"substrate": "Cr2AlC", "film": "Cu", "fit": 1}, "method": "One abrupt interface between two stoichiometric slabs in vacuum, at 0 K, with the film strained to the substrate. Each crystal was relaxed beforehand in r²SCAN+rVV10 in VASP. The learned potential PET-MAD ranked its faces and endings, and with D3 chose the arrangement, and but for a ferromagnet set the film's thinning and inner displacements and each slab's far face, which DFT holds as they are. r²SCAN+rVV10 in our DFT code (PAW, 480 eV, dipole correction) relaxed up to 6 Å on each side of the interface, and the same atoms of each slab alone, for up to three pairs of endings. The values are those of the pair with the highest work of separation less what its two cuts cost in the potential.", "check_against_measurements": {"summary": "The works were compared with published values for 30 pairs. The 6 pairs of solid elements, whose values rest on estimated surface energies, were 0.27 J/m² off (root mean square), but the 24 of a metal on a carbide, nitride or boride, mostly measured as liquid drops and then raised by 28% (the median by which the solid metals' calculated surface energies exceed their liquids' measured surface tensions), were 1.3 J/m² too high on average, and their differences hardly beat predicting none (1.15 against 1.26 J/m²). The work functions of 41 faces, nearly all of elements, were 0.31 eV off, and 0.11 eV too low on average. Works between other compounds, and the distance, are unchecked. About a fifth of the library was added after this comparison: most of its magnets, ordered alloys and semimetals, every crystal of over 24 atoms, and those with Pr, Nd or a noble gas.", "properties": {"work of separation": {"bar": "missed, with an error in a change of 1.18 J/m², against a bar of 0.45 and 1.44 for predicting no change", "least_change_taken_as_resolved": "1.45 J/m²"}, "contact potential": {"bar": "missed, with an error in a change of 0.41 eV, against a bar of 0.30 and 0.82 for predicting no change", "least_change_taken_as_resolved": "0.45 eV"}}}, "warnings": ["Nothing tests whether the two crystals would react, or whether this interface could be grown. Other faces, endings or oxygen contents can give very different values."], "caution": "Some of these results are doubtful; see the notes after them.", "substrate": {"formula": "Cr2AlC", "space_group": "P6_3/mmc", "lattice_lengths_A": [2.824, 2.824, 12.603], "face": "(0001)", "cells_in_the_ending": 1, "outer_planes_before_relaxing": "Cr, C at 1.1 Å, Cr at 2.1 Å", "bare_work_function_eV": 4.72}, "film": {"formula": "Cu", "space_group": "Fm-3m", "lattice_lengths_A": [3.569, 3.569, 3.569], "face": "(111)", "cells_in_the_ending": 1, "outer_planes_before_relaxing": "Cu, Cu at 2.1 Å", "bare_work_function_eV": 4.99}, "fit": "9 cells of Cu(111) on 7 of Cr₂AlC(0001), with [1-10] along [5-4-10], in 48.4 Å² and 110 atoms; the film is strained by −1.3% and −1.3% in the plane and +0.9% along its normal", "values": {"work_of_separation_J_per_m2": 4.19, "shortest_distance_across_A": 2.36, "contact_potential_eV": 0.26}, "standard_errors": {}, "definitions": {"work_of_separation_J_per_m2": "The energy to part the interface into two relaxed slabs, with the film still strained.", "shortest_distance_across_A": "The shortest distance between an atom of the substrate and one of the film.", "contact_potential_eV": "The film's work function less the substrate's, on the bare faces that join."}, "search": ["the learned potential PET-MAD, with D3's dispersion, relaxed 32 placings of 2 pairs of endings, and has a work of separation of 4.22 J/m² for this one", "Cr₂AlC ends, before relaxing and in one cell of its face, in Cr, C at 1.1 Å, Cr at 2.1 Å"], "other_endings": ["in the same DFT with Cr₂AlC ending in Al, Cr at 2.1 Å, which ranks 0.54 J/m² behind: contact potential +0.49 eV and work of separation 3.67 J/m²"], "bonding": "shortest distance across 2.36 Å (Cu–Cr, the film's atom first); contacts within 1.17 times their covalent radii and 0.7 Å of both atoms' shortest: Cu–Cr 39.3 per nm² at 2.36–2.85 Å", "structure": {"cell_A": [[-1.412, 7.338, 0.0], [-5.648, -4.892, 0.0], [0.0, 0.0, 38.4]], "symbols": "Al Cr C Cr Al Cr C Cr Al Cr C Cr Al Cr C Cr Al Cr C Cr Al Cr C Cr Al Cr C Cr Al Cr C Cr Al Cr C Cr Al Cr C Cr Al Cr C Cr Al Cr C Cr Al Cr C Cr Al Cr C Cr Cu Cu Cu Cu Cu Cu Cu Cu Cu Cu Cu Cu Cu Cu Cu Cu Cu Cu Cu Cu Cu Cu Cu Cu Cu Cu Cu Cu Cu Cu Cu Cu Cu Cu Cu Cu Cu Cu Cu Cu Cu Cu Cu Cu Cu Cu Cu Cu Cu Cu Cu Cu Cu Cu", "substrate_atoms": 56, "positions_from_the_learned_potential_A": [[-4.24, -0.81, 7.65], [-2.82, -1.63, 9.83], [-4.24, -2.44, 10.88], [-4.24, -0.81, 11.97], [-2.83, -1.64, 14.07], [-4.25, -0.84, 16.15], [-4.25, -2.46, 17.29], [-2.84, -1.57, 18.27], [-5.65, 1.64, 7.65], [-4.24, 0.82, 9.83], [-5.65, 0.0, 10.88], [-5.65, 1.63, 11.97], [-4.24, 0.82, 14.07], [-5.64, 1.64, 16.19], [-5.63, 0.01, 17.24], [-4.16, 0.78, 18.28], [-2.83, 1.64, 7.65], [-1.41, 0.82, 9.83], [-2.82, 0.0, 10.88], [-2.82, 1.63, 11.97], [-1.41, 0.82, 14.07], [-2.84, 1.66, 16.16], [-2.82, -0.0, 17.15], [-1.46, 0.77, 18.27], [-4.24, 4.08, 7.65], [-2.82, 3.26, 9.83], [-4.24, 2.45, 10.88], [-4.24, 4.08, 11.97], [-2.83, 3.27, 14.07], [-4.25, 4.06, 16.19], [-4.24, 2.46, 17.31], [-2.77, 3.3, 18.29], [-5.65, -3.26, 7.65], [-5.65, 3.26, 9.83], [-5.65, -4.89, 10.88], [-5.65, -3.26, 11.97], [-5.65, 3.26, 14.07], [-5.64, -3.27, 16.18], [-7.05, 2.43, 17.28], [-5.67, 3.26, 18.35], [-1.42, 4.08, 7.65], [-5.65, -1.63, 9.83], [-1.41, 2.45, 10.88], [-1.41, 4.08, 11.97], [-5.65, -1.64, 14.06], [-1.41, 4.07, 16.15], [-1.42, 2.42, 17.23], [-5.69, -1.61, 18.28], [-1.42, -0.81, 7.65], [-1.41, 5.71, 9.83], [-2.82, 4.9, 10.88], [-1.41, -0.81, 11.97], [-1.4, 5.71, 14.06], [-1.38, -0.82, 16.15], [-2.84, 4.9, 17.23], [-1.41, 5.64, 18.29], [-1.81, 2.74, 30.75], [-2.75, 3.82, 28.7], [-3.22, 2.47, 26.65], [-1.8, 2.74, 24.58], [-2.74, 3.8, 22.52], [-3.28, 2.36, 20.46], [-2.28, 5.18, 30.75], [-1.81, -1.07, 28.7], [-3.69, 4.92, 26.65], [-2.29, 5.18, 24.59], [-1.82, -1.06, 22.51], [-3.62, 4.84, 20.43], [-1.34, 0.29, 30.75], [-2.28, 1.38, 28.7], [-2.75, 0.03, 26.65], [-1.34, 0.29, 24.6], [-2.25, 1.38, 22.51], [-2.75, 0.02, 20.4], [-5.58, -0.52, 30.75], [-6.52, 0.56, 28.7], [-1.34, 4.1, 26.65], [-5.57, -0.51, 24.58], [-6.55, 0.58, 22.53], [-1.34, 4.1, 20.41], [-6.05, 1.92, 30.75], [-5.58, -4.33, 28.7], [-1.81, 6.55, 26.65], [-6.05, 1.92, 24.61], [-5.59, -4.31, 22.59], [-1.86, 6.68, 20.45], [-5.11, -2.97, 30.75], [-6.05, -1.88, 28.7], [-0.86, 1.66, 26.65], [-5.1, -2.96, 24.61], [-6.02, -1.85, 22.51], [-0.81, 1.76, 20.42], [-3.69, 1.11, 30.75], [-4.64, 2.19, 28.7], [-5.1, 0.84, 26.65], [-3.68, 1.11, 24.61], [-4.62, 2.17, 22.6], [-5.24, 0.86, 20.45], [-4.17, 3.55, 30.75], [-3.69, -2.7, 28.7], [-5.57, 3.29, 26.65], [-4.16, 3.56, 24.61], [-3.66, -2.65, 22.6], [-5.54, 3.32, 20.7], [-3.22, -1.34, 30.75], [-4.17, -0.25, 28.7], [-4.63, -1.6, 26.65], [-3.22, -1.32, 24.61], [-4.16, -0.22, 22.51], [-4.52, -1.59, 20.44]], "relaxed_positions_A": [[-4.24, -0.81, 7.65], [-2.82, -1.63, 9.83], [-4.24, -2.44, 10.88], [-4.24, -0.81, 11.97], [-2.82, -1.63, 14.04], [-4.25, -0.82, 16.12], [-4.24, -2.44, 17.24], [-2.83, -1.57, 18.23], [-5.65, 1.64, 7.65], [-4.24, 0.82, 9.83], [-5.65, 0.0, 10.88], [-5.65, 1.63, 11.97], [-4.24, 0.82, 14.04], [-5.64, 1.64, 16.16], [-5.63, 0.01, 17.21], [-4.18, 0.79, 18.24], [-2.83, 1.64, 7.65], [-1.41, 0.82, 9.83], [-2.82, 0.0, 10.88], [-2.82, 1.63, 11.97], [-1.41, 0.82, 14.04], [-2.83, 1.66, 16.12], [-2.82, 0.0, 17.13], [-1.45, 0.79, 18.23], [-4.24, 4.08, 7.65], [-2.82, 3.26, 9.83], [-4.24, 2.45, 10.88], [-4.24, 4.08, 11.97], [-2.83, 3.27, 14.04], [-4.25, 4.08, 16.16], [-4.23, 2.45, 17.26], [-2.78, 3.29, 18.24], [-5.65, -3.26, 7.65], [-5.65, 3.26, 9.83], [-5.65, -4.89, 10.88], [-5.65, -3.26, 11.97], [-5.65, 3.26, 14.05], [-5.64, -3.26, 16.15], [-7.06, 2.44, 17.24], [-5.66, 3.26, 18.27], [-1.42, 4.08, 7.65], [-5.65, -1.63, 9.83], [-1.41, 2.45, 10.88], [-1.41, 4.08, 11.97], [-5.65, -1.64, 14.04], [-1.41, 4.08, 16.12], [-1.41, 2.44, 17.2], [-5.68, -1.61, 18.23], [-1.42, -0.81, 7.65], [-1.41, 5.71, 9.83], [-2.82, 4.9, 10.88], [-1.41, -0.81, 11.97], [-1.4, 5.72, 14.04], [-1.39, -0.82, 16.12], [-2.83, 4.91, 17.2], [-1.41, 5.66, 18.24], [-1.81, 2.74, 30.76], [-2.75, 3.83, 28.71], [-3.22, 2.48, 26.66], [-1.8, 2.75, 24.58], [-2.74, 3.81, 22.5], [-3.27, 2.36, 20.43], [-2.28, 5.19, 30.76], [-1.81, -1.06, 28.71], [-3.69, 4.92, 26.66], [-2.28, 5.2, 24.58], [-1.82, -1.06, 22.48], [-3.61, 4.84, 20.4], [-1.34, 0.3, 30.76], [-2.28, 1.38, 28.71], [-2.75, 0.03, 26.66], [-1.34, 0.3, 24.59], [-2.25, 1.38, 22.49], [-2.75, 0.02, 20.36], [-5.58, -0.52, 30.76], [-6.52, 0.57, 28.71], [-1.33, 4.11, 26.66], [-5.57, -0.5, 24.57], [-6.54, 0.59, 22.5], [-1.34, 4.1, 20.38], [-6.05, 1.93, 30.76], [-5.58, -4.33, 28.71], [-1.81, 6.55, 26.66], [-6.05, 1.94, 24.6], [-5.58, -4.3, 22.56], [-1.86, 6.68, 20.42], [-5.11, -2.97, 30.76], [-6.05, -1.88, 28.71], [-0.86, 1.66, 26.66], [-5.1, -2.95, 24.6], [-6.02, -1.85, 22.49], [-0.8, 1.76, 20.39], [-3.69, 1.11, 30.76], [-4.64, 2.2, 28.71], [-5.1, 0.84, 26.66], [-3.68, 1.12, 24.59], [-4.62, 2.19, 22.57], [-5.24, 0.86, 20.42], [-4.16, 3.56, 30.76], [-3.69, -2.69, 28.71], [-5.57, 3.29, 26.66], [-4.15, 3.57, 24.6], [-3.67, -2.66, 22.56], [-5.54, 3.32, 20.62], [-3.22, -1.34, 30.76], [-4.16, -0.25, 28.71], [-4.63, -1.6, 26.66], [-3.21, -1.31, 24.59], [-4.15, -0.22, 22.48], [-4.52, -1.58, 20.41]], "largest_force_eV_per_A": 0.034}, "notes_on_the_results": {"known_limit": "Where a line on other endings gives only their values, their warnings weren't printed. Such an ending may have a field, charge in its bands, next to no gap or rearranged atoms, as about half of those in a test of junctions did. "}, "run_times": ["structure search with the learned potential PET-MAD and D3 (110 atoms): 135 s on 16 vCPUs (AMD EPYC).", "r²SCAN+rVV10 relaxation of a slab in our DFT code, 5 runs (54 to 110 atoms): 61 to 685 s each on 16 vCPUs (AMD EPYC, Intel Xeon).", "r²SCAN+rVV10 single point of a slab in our DFT code, 5 runs (54 to 110 atoms): 43 to 1,070 s each on 16 vCPUs (AMD EPYC, Intel Xeon)."]}